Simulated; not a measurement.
{"formula": "Ca4GaSn3", "space_group": "Pmm2", "property": "electric field gradients and quadrupole couplings", "method": {"name": "r²SCAN", "program": "dft", "known_error": "In our tests on 74 crystals, 83 quadrupole couplings of various elements lay typically 10% from the measured ones, and within 25% four times in five, though small ones can be far off."}, "notes": ["The gradients are for atoms at rest. Vzz is the tensor's principal value of largest size. A coupling is the size of eQVzz/h, for the isotope's tabulated quadrupole moment Q (Stone, IAEA, INDC(NDS)-0833, 2021). A site's number counts its element's sites in the structure's order.", "Spin–orbit coupling is left out, which can move the gradients at and beside Sn. In our tests it moved some heavy elements' by next to nothing, and Bi's in Bi₂Se₃ by over half."], "caution": "Some of these results are doubtful; see the notes after them.", "values": {"sites": {"Ca1": {"Vzz_1e21_V_per_m2": 0.85, "asymmetry": 0.17, "isotope": "43Ca", "quadrupole_coupling_size_MHz": 0.837, "highest_NQR_line_MHz": 0.179}, "Ca2": {"Vzz_1e21_V_per_m2": 0.74, "asymmetry": 0.97, "isotope": "43Ca", "quadrupole_coupling_size_MHz": 0.729, "highest_NQR_line_MHz": 0.141}, "Ca3": {"Vzz_1e21_V_per_m2": 0.81, "asymmetry": 0.4, "isotope": "43Ca", "quadrupole_coupling_size_MHz": 0.794, "highest_NQR_line_MHz": 0.167}, "Ca4": {"Vzz_1e21_V_per_m2": -0.85, "asymmetry": 0.59, "isotope": "43Ca", "quadrupole_coupling_size_MHz": 0.837, "highest_NQR_line_MHz": 0.173}, "Ga": {"Vzz_1e21_V_per_m2": 2.52, "asymmetry": 0.47, "Vzz_axis": "along a", "isotope": "69Ga", "quadrupole_coupling_size_MHz": 10.4, "highest_NQR_line_MHz": 5.4}, "Sn1": {"Vzz_1e21_V_per_m2": -17.2, "asymmetry": 0.47}, "Sn2": {"Vzz_1e21_V_per_m2": -7.55, "asymmetry": 0.89}, "Sn3": {"Vzz_1e21_V_per_m2": -17.1, "asymmetry": 0.52}}}, "structure": {"cell": {"a": 4.37, "b": 4.721, "c": 11.389}, "sites": [["Ca", "1a", 0, 0, 0], ["Ca", "1b", 0, 0.5, 0.4868], ["Ca", "1c", 0.5, 0, 0.7186], ["Ca", "1d", 0.5, 0.5, 0.2243], ["Ga", "1a", 0, 0, 0.2773], ["Sn", "1b", 0, 0.5, 0.7738], ["Sn", "1c", 0.5, 0, 0.4304], ["Sn", "1d", 0.5, 0.5, 0.9404]], "relaxed_in": "r²SCAN", "starting_structure": "a calculated one from the Materials Project"}, "ground_state": {"method": "r²SCAN", "program": "dft", "energy_above_hull_meV_per_atom": 7, "magnetic_order": "none"}, "notes_on_the_results": {"notes": ["By Löwdin's projections, Ga's p orbital along the axis of Vzz holds 0.71 electrons, and the two across it 0.93 each on average. These counts move charge from anions to cations, so they compare only between sites with like neighbours, and to about 0.03 electron. In our tests such counts followed large changes of a gradient, but not always those of about 10%.", "At Ca1, Ca2, Ca3, Ca4, Sn1, Sn2 and Sn3, a coarser mesh of k-points may change the gradient by up to a quarter, or by 0.04 × 10²¹ V/m² where it is small.", "Where the asymmetry is near 1, Vzz's sign and axis say little."]}, "run_times": {"this_property": ["r²SCAN single point with electric field gradients, 2 runs (8 atoms): 17 s (792 k-points) and 27 s (1,560 k-points) on 16 vCPUs (AMD EPYC).", "r²SCAN single point (8 atoms, 384 k-points): 40 s on 4 vCPUs (AMD EPYC).", "Together these used 14 vCPU-minutes."]}}